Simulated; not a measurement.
{"material": "amorphous SiO₂/largely crystalline HfO₂ with an oxide layer of B", "family": "dipole layers between amorphous silica and largely crystalline hafnia", "design": {"dopant": "B", "codopant": null, "share": 50}, "added_cations_1e14_per_cm2": {"B": 7.26}, "method": "Learned potentials made this structure. NEP89 quenched the two films, and PET-MAD relaxed them, and then, with every mass set to 25 u, melted the middle of the stack at 5000 K, held it at 3200 K for 4.5 ps, cooled it to 1400 K in 9 ps and then to 100 K, and relaxed it. r²SCAN at 500 eV (PAW, Γ point, dipole correction) then relaxed it for up to 12 steps, towards 0.12 eV/Å. Atoms tagged 0 stayed where the potentials put them, and those tagged 2 moved as one body. A threshold shift is the vacuum step of a blank, which is the same stack with a layer of HfO₂, less this stack's.", "check_against_measurements": "This method missed its check: for six elements, differences between mean shifts were 0.32 V off, where 0.25 was allowed and predicting no change gives 0.44. That supports a large change's direction, and not its size. The other quantities are unchecked. No measured shift was compared for B.", "limits": "There is no silicon channel, gate metal or fixed charge, and the layer was put at the interface by hand. The potentials have no explicit long-range electrostatics. PET-MAD's energies favour large dipoles more than r²SCAN's do, so it probably exaggerates differences between layers. The slab's free faces can set its gap.", "note": "This is one small glass. Its step scatters by about 0.8 V from glass to glass, so only the mean of many is a prediction. A state's shares are as the DFT code divides it among the atoms, and another division would give other shares.", "caution": "Some of these results are doubtful; see the notes after them.", "zero_of_the_shifts": "The blank only adds HfO₂ to HfO₂, which should shift nothing, yet its vacuum step lies 0.26 ± 0.05 V from that of the stack with no layer, for an unknown cause. So the zero of these shifts is unsure by about that much, and those from the blank were mostly more negative than the measured ones. This layer's mean shift is negative from the blank and positive from the stack with no layer, so the calculation doesn't show which way it moves a threshold.", "threshold_shift_of_all_cells_V": {"mean": -0.07, "standard_error": 0.08, "cells": 127, "mean_from_the_stack_with_no_layer": 0.189}, "r2SCAN": {"vacuum_step_hafnia_less_silica_eV": -1.059, "slab_gap_eV": 4.416, "highest_filled_state_shares": {"O": 0.94, "Si": 0.0, "Hf": 0.05, "B": 0.0}, "lowest_empty_state_shares": {"O": 0.4, "Si": 0.0, "Hf": 0.59, "B": 0.01}, "threshold_shift_V": 0.043, "largest_force_left_eV_per_angstrom": 0.094, "dopants": {"B": {"effective_coordination_number": 2.98, "oxygen_bond_angstrom": 1.372, "share_of_its_oxygens_on_Si": 0.15, "share_of_its_oxygens_on_Hf": 0.65}}, "Si_O_Si_bridges": 46, "oxygens_on_one_Si": 4, "O_O_bonds": 0}, "structure_from_the_learned_potentials": {"cell_angstrom": [10.5, 10.5, 29.0], "elements": "O Si O O O Si Si Si Si O O Si O O O O Si O O O O O O Si O Si O O O O O Si O O O O Si O O Si O O Si O Si Si O O O Si Si Si Si O Si Si O Si O O O Si Si O O O O O O O O O O Hf O O O Hf Hf Hf O O O Hf O O O O Hf Hf Hf Hf O Hf Hf O O O O O Hf Hf O O O Hf Hf Hf O O O O O O O Hf O O O O O O O Hf O O Hf Hf Hf O O Hf O O O O Hf O O O O O O Hf O O O O O B O B O B B O B O B O B O B O", "tags": "10011101111111000001100011010111011110101011100001010001110100000111000122221112212121111111212211222121222122221112111221121212211122112211221211111111111111111111", "positions_angstrom": [[5.935, 0.768, 10.342], [4.524, 10.298, 6.032], [1.972, 4.996, 6.578], [3.266, 10.096, 10.249], [1.98, 3.796, 10.829], [5.735, 2.238, 10.935], [3.104, 3.962, 7.148], [10.065, 6.397, 12.251], [5.985, 9.805, 11.02], [0.872, 8.654, 10.45], [8.593, 6.369, 12.896], [0.688, 9.03, 12.031], [4.889, 9.772, 12.237], [7.115, 2.965, 10.478], [4.598, 0.019, 7.67], [3.506, 0.895, 5.369], [0.924, 6.164, 7.043], [7.426, 4.479, 6.425], [9.435, 8.549, 8.742], [0.407, 5.044, 12.52], [7.443, 9.521, 11.647], [1.912, 10.171, 6.974], [0.801, 6.593, 8.612], [9.848, 1.529, 6.376], [0.385, 7.661, 12.845], [7.292, 5.584, 12.347], [3.828, 8.836, 5.808], [8.217, 1.476, 12.386], [4.62, 3.964, 6.481], [2.181, 3.145, 13.551], [4.118, 5.237, 11.164], [10.482, 7.607, 9.568], [3.237, 8.404, 8.326], [5.75, 2.238, 12.558], [5.959, 6.463, 12.612], [3.778, 5.955, 13.783], [3.447, 9.277, 11.679], [7.57, 10.186, 7.625], [7.443, 4.112, 13.016], [2.565, 8.672, 6.852], [9.97, 10.053, 12.268], [9.697, 3.078, 6.783], [7.239, 2.507, 13.217], [3.598, 7.658, 11.726], [4.361, 6.344, 12.325], [2.15, 1.126, 6.252], [9.974, 0.565, 7.689], [9.91, 5.659, 6.659], [6.497, 2.114, 7.012], [3.446, 4.137, 10.19], [7.138, 0.727, 6.442], [8.638, 0.159, 11.568], [8.919, 4.444, 7.131], [8.658, 4.427, 8.75], [4.135, 9.626, 8.955], [7.334, 4.323, 9.655], [5.457, 8.941, 9.729], [1.25, 3.702, 12.265], [6.092, 4.233, 8.627], [2.11, 9.66, 12.519], [2.488, 2.455, 7.148], [8.942, 10.105, 8.508], [6.124, 3.7, 7.084], [1.508, 7.546, 6.369], [8.492, 1.073, 5.597], [7.315, 5.508, 10.72], [8.864, 0.328, 9.967], [9.82, 6.628, 10.663], [3.309, 4.565, 8.613], [6.03, 0.002, 5.496], [0.724, 1.404, 5.519], [4.362, 2.808, 10.32], [3.551, 2.79, 21.813], [5.301, 3.906, 22.094], [0.054, 5.317, 21.613], [5.294, 5.277, 23.563], [1.19, 6.726, 19.166], [7.202, 0.053, 19.423], [7.095, 5.382, 19.436], [7.054, 1.324, 23.204], [7.051, 0.067, 21.622], [8.912, 9.287, 19.911], [1.8, 0.027, 23.576], [2.563, 3.176, 18.46], [7.048, 8.041, 21.805], [3.742, 8.196, 18.422], [1.832, 1.413, 19.37], [1.212, 9.237, 15.523], [3.182, 0.95, 15.662], [3.401, 10.383, 19.387], [10.47, 5.062, 19.514], [10.364, 0.068, 16.01], [3.539, 5.317, 21.613], [6.626, 1.075, 16.2], [8.804, 3.905, 22.097], [8.797, 5.28, 23.564], [8.719, 3.687, 16.836], [5.471, 6.491, 19.689], [8.806, 0.028, 23.574], [5.301, 0.028, 23.577], [5.298, 9.158, 22.104], [3.527, 6.442, 19.443], [3.548, 0.066, 21.62], [6.64, 9.731, 17.67], [0.053, 2.79, 21.815], [3.544, 6.568, 23.198], [1.801, 3.908, 22.101], [0.045, 0.581, 19.627], [0.052, 0.068, 21.616], [0.047, 8.042, 21.808], [5.305, 2.47, 23.624], [1.793, 7.721, 23.628], [8.748, 4.139, 20.02], [5.292, 9.866, 20.009], [4.713, 7.036, 15.781], [3.552, 1.321, 23.204], [5.83, 3.696, 19.711], [1.661, 9.38, 19.98], [2.433, 2.356, 16.704], [1.804, 2.47, 23.631], [5.299, 7.718, 23.626], [4.225, 2.072, 19.124], [6.235, 9.69, 15.257], [7.046, 6.571, 23.193], [7.429, 2.159, 14.767], [7.044, 5.316, 21.609], [4.874, 8.751, 16.816], [8.799, 9.158, 22.1], [0.053, 1.319, 23.204], [4.95, 1.655, 15.466], [6.402, 1.795, 18.239], [10.242, 8.076, 18.777], [7.055, 2.791, 21.81], [8.794, 7.72, 23.625], [8.988, 6.549, 19.212], [1.687, 4.105, 20.074], [1.797, 9.158, 22.101], [3.546, 8.041, 21.814], [8.885, 5.872, 15.989], [1.248, 1.126, 14.567], [1.798, 5.278, 23.575], [8.802, 2.471, 23.631], [0.111, 10.011, 17.927], [0.047, 6.572, 23.198], [3.463, 4.958, 18.243], [8.765, 1.33, 19.455], [2.429, 7.238, 15.175], [3.804, 0.015, 17.389], [3.526, 9.344, 15.247], [2.356, 8.584, 15.295], [10.116, 1.859, 16.752], [7.515, 9.207, 15.362], [7.8, 7.884, 15.372], [3.699, 6.709, 14.941], [8.784, 7.234, 16.093], [8.454, 10.221, 15.533], [1.226, 2.109, 13.637], [9.621, 7.935, 16.888], [9.928, 3.138, 17.136], [0.371, 3.807, 17.904], [5.51, 2.564, 19.011], [7.11, 5.263, 17.463], [8.211, 4.96, 16.747], [0.349, 2.333, 12.575]]}, "structure_after_r2SCAN": {"cell_angstrom": [10.5, 10.5, 29.0], "elements": "O Si O O O Si Si Si Si O O Si O O O O Si O O O O O O Si O Si O O O O O Si O O O O Si O O Si O O Si O Si Si O O O Si Si Si Si O Si Si O Si O O O Si Si O O O O O O O O O O Hf O O O Hf Hf Hf O O O Hf O O O O Hf Hf Hf Hf O Hf Hf O O O O O Hf Hf O O O Hf Hf Hf O O O O O O O Hf O O O O O O O Hf O O Hf Hf Hf O O Hf O O O O Hf O O O O O O Hf O O O O O B O B O B B O B O B O B O B O", "tags": "10011101111111000001100011010111011110101011100001010001110100000111000122221112212121111111212211222121222122221112111221121212211122112211221211111111111111111111", "positions_angstrom": [[5.904, 0.769, 10.318], [4.524, 10.298, 6.032], [1.972, 4.996, 6.578], [3.245, 10.132, 10.217], [1.903, 3.773, 10.772], [5.692, 2.252, 10.869], [3.104, 3.962, 7.148], [9.998, 6.438, 12.23], [5.946, 9.811, 11.012], [0.849, 8.673, 10.431], [8.518, 6.401, 12.857], [0.631, 9.078, 11.999], [4.839, 9.796, 12.216], [7.101, 2.956, 10.45], [4.598, 0.019, 7.67], [3.506, 0.895, 5.369], [0.924, 6.164, 7.043], [7.426, 4.479, 6.425], [9.435, 8.549, 8.742], [0.395, 5.116, 12.5], [7.402, 9.519, 11.633], [1.912, 10.171, 6.974], [0.801, 6.593, 8.612], [9.848, 1.529, 6.376], [0.29, 7.72, 12.794], [7.213, 5.607, 12.327], [3.828, 8.836, 5.808], [8.095, 1.454, 12.421], [4.62, 3.964, 6.481], [1.983, 3.022, 13.453], [3.992, 5.233, 11.201], [10.476, 7.608, 9.562], [3.237, 8.404, 8.326], [5.644, 2.3, 12.483], [5.848, 6.428, 12.614], [3.576, 6.101, 13.766], [3.394, 9.314, 11.651], [7.57, 10.186, 7.625], [7.399, 4.13, 12.961], [2.565, 8.672, 6.852], [9.926, 10.12, 12.233], [9.697, 3.078, 6.783], [7.109, 2.544, 13.174], [3.544, 7.697, 11.665], [4.245, 6.378, 12.325], [2.15, 1.126, 6.252], [9.974, 0.565, 7.689], [9.91, 5.659, 6.659], [6.497, 2.114, 7.012], [3.388, 4.136, 10.185], [7.138, 0.727, 6.442], [8.569, 0.182, 11.554], [8.919, 4.444, 7.131], [8.658, 4.427, 8.75], [4.135, 9.626, 8.955], [7.328, 4.328, 9.649], [5.439, 8.932, 9.728], [1.132, 3.729, 12.182], [6.092, 4.233, 8.627], [2.053, 9.714, 12.477], [2.488, 2.455, 7.148], [8.942, 10.105, 8.508], [6.124, 3.7, 7.084], [1.508, 7.546, 6.369], [8.492, 1.073, 5.597], [7.252, 5.525, 10.7], [8.817, 0.345, 9.956], [9.779, 6.633, 10.634], [3.309, 4.565, 8.613], [6.03, 0.002, 5.496], [0.724, 1.404, 5.519], [4.318, 2.818, 10.262], [2.92, 3.115, 21.644], [4.67, 4.232, 21.925], [-0.577, 5.642, 21.443], [4.663, 5.603, 23.394], [0.568, 6.988, 19.015], [6.605, 0.368, 19.292], [6.485, 5.683, 19.26], [6.422, 1.649, 23.034], [6.42, 0.392, 21.452], [8.304, 9.589, 19.748], [1.168, 0.353, 23.406], [1.961, 3.485, 18.271], [6.417, 8.366, 21.635], [3.075, 8.551, 18.318], [1.223, 1.692, 19.116], [0.53, 9.224, 15.26], [2.746, 1.299, 15.526], [2.796, 10.676, 19.228], [9.852, 5.307, 19.342], [9.829, 0.18, 15.826], [2.908, 5.643, 21.443], [6.149, 1.275, 16.104], [8.173, 4.231, 21.928], [8.166, 5.605, 23.395], [8.176, 3.833, 16.681], [4.85, 6.803, 19.477], [8.175, 0.353, 23.404], [4.67, 0.354, 23.408], [4.667, 9.484, 21.935], [2.895, 6.746, 19.306], [2.917, 0.391, 21.451], [6.086, 10.004, 17.568], [-0.578, 3.116, 21.645], [2.913, 6.894, 23.028], [1.17, 4.233, 21.931], [-0.536, 0.834, 19.418], [-0.579, 0.393, 21.447], [-0.584, 8.367, 21.638], [4.674, 2.796, 23.454], [1.162, 8.046, 23.458], [8.129, 4.417, 19.854], [4.674, 10.161, 19.849], [4.221, 7.32, 15.78], [2.921, 1.646, 23.034], [5.219, 4.0, 19.552], [1.019, 9.688, 19.828], [2.008, 2.769, 16.464], [1.172, 2.795, 23.462], [4.668, 8.043, 23.456], [3.608, 2.391, 18.985], [5.67, 9.874, 15.173], [6.415, 6.896, 23.024], [7.15, 2.251, 14.732], [6.412, 5.642, 21.439], [4.292, 9.053, 16.75], [8.168, 9.484, 21.931], [-0.578, 1.644, 23.035], [4.549, 1.874, 15.252], [5.791, 2.078, 18.111], [9.62, 8.326, 18.65], [6.424, 3.117, 21.641], [8.163, 8.046, 23.455], [8.354, 6.816, 19.092], [1.075, 4.398, 19.908], [1.166, 9.484, 21.932], [2.915, 8.366, 21.644], [8.335, 6.027, 15.843], [0.778, 1.202, 14.471], [1.166, 5.604, 23.405], [8.171, 2.796, 23.461], [-0.432, 10.197, 17.739], [-0.584, 6.898, 23.028], [2.842, 5.28, 18.096], [8.198, 1.602, 19.195], [2.016, 7.408, 14.935], [3.323, 0.388, 17.26], [2.861, 9.61, 15.256], [1.777, 8.736, 15.139], [9.647, 2.025, 16.559], [6.939, 9.355, 15.247], [7.219, 8.026, 15.212], [3.312, 6.922, 14.856], [8.197, 7.389, 15.951], [7.905, 10.337, 15.435], [0.879, 2.129, 13.507], [8.995, 8.098, 16.778], [9.395, 3.29, 16.963], [-0.2, 4.009, 17.745], [4.895, 2.864, 18.858], [6.562, 5.423, 17.309], [7.665, 5.105, 16.595], [0.081, 2.465, 12.421]]}, "notes_on_the_results": {"known_limit": "The melt's height was fixed by an assumed volume for each oxide, mostly near its crystal's, so the added thickness largely repeats that input, and says little about which volumes suit a glass. Also, the blank's own HfO₂ opens about two Si–O–Si bridges a cell, and leaves about four more oxygens on one Si, so a gain in bridges against the blank needn't mean that a layer makes any. "}, "run_times": ["melt and quench of 2 cells with the learned potential PET-MAD, 64 runs (164 atoms): 2,351 to 4,803 s each on 4 vCPUs (AMD EPYC, Intel Xeon).", "r²SCAN relaxation, 128 runs (164 atoms): 96 to 655 s each on 16 vCPUs (AMD EPYC, Intel Xeon).", "HSE06 single point, 4 runs (164 atoms): 414 to 902 s each on 16 vCPUs (AMD EPYC, Intel Xeon)."]}